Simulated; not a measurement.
{"material": "amorphous SiO₂/largely crystalline HfO₂ with an oxide layer of 75% Te and 25% Ga", "family": "dipole layers between amorphous silica and largely crystalline hafnia", "design": {"dopant": "Ga", "codopant": "Te", "share": 75}, "added_cations_1e14_per_cm2": {"Ga": 1.81, "Te": 5.44}, "method": "Learned potentials made this structure. NEP89 quenched the two films, and PET-MAD relaxed them, and then, with every mass set to 25 u, melted the middle of the stack at 5000 K, held it at 3200 K for 4.5 ps, cooled it to 1400 K in 9 ps and then to 100 K, and relaxed it. r²SCAN at 500 eV (PAW, Γ point, dipole correction) then relaxed it for up to 12 steps, towards 0.12 eV/Å. Atoms tagged 0 stayed where the potentials put them, and those tagged 2 moved as one body. The undoped stacks' and crystalline oxides' values were calculated beforehand in the DFT code, with the same PAW files. A threshold shift is the vacuum step of a blank, which is the same stack with a layer of HfO₂, less this stack's.", "check_against_measurements": "This method missed its check: for six elements, differences between mean shifts were 0.32 V off, where 0.25 was allowed and predicting no change gives 0.44. That supports a large change's direction, and not its size. The other quantities are unchecked. No measured shift was compared for Ga. No measured shift was compared for Te.", "limits": "There is no silicon channel, gate metal or fixed charge, and the layer was put at the interface by hand. The potentials have no explicit long-range electrostatics. PET-MAD's energies favour large dipoles more than r²SCAN's do, so it probably exaggerates differences between layers. The slab's free faces can set its gap. The melt's height is fixed by an assumed volume for each oxide, which the added thickness mostly repeats.", "note": "This is one small glass. Its step scatters from glass to glass by 0.6 to 1.2 V, depending on the layer, so only the mean of many is a prediction. A state's shares are as the DFT code divides it among the atoms, and another division would give other shares.", "zero_of_the_shifts": "The blank only adds HfO₂ to HfO₂, which should shift nothing, yet its vacuum step lies 0.26 ± 0.05 V from that of the stack with no layer, for an unknown cause. So the zero of these shifts is unsure by about that much, and those from the blank were mostly more negative than the measured ones.", "threshold_shift_of_all_cells_V": {"mean": -0.64, "standard_error": 0.068, "cells": 127, "mean_from_the_stack_with_no_layer": -0.374}, "r2SCAN": {"vacuum_step_hafnia_less_silica_eV": -1.241, "slab_gap_eV": 3.827, "highest_filled_state_shares": {"Si": 0.03, "O": 0.77, "Hf": 0.01, "Te": 0.19, "Ga": 0.0}, "lowest_empty_state_shares": {"Si": 0.01, "O": 0.44, "Hf": 0.04, "Te": 0.5, "Ga": 0.01}, "threshold_shift_V": -0.364, "largest_force_left_eV_per_angstrom": 0.354, "dopants": {"Ga": {"effective_coordination_number": 5.05, "oxygen_bond_angstrom": 1.955, "share_of_its_oxygens_on_Si": 0.11, "share_of_its_oxygens_on_Hf": 0.67}, "Te": {"effective_coordination_number": 3.42, "oxygen_bond_angstrom": 1.939, "share_of_its_oxygens_on_Si": 0.42, "share_of_its_oxygens_on_Hf": 0.26}}, "Si_O_Si_bridges": 42, "oxygens_on_one_Si": 12, "O_O_bonds": 0}, "structure_from_the_learned_potentials": {"cell_angstrom": [10.5, 10.5, 30.0], "elements": "Si Si O O Si O O Si O Si Si Si O O O O Si Si O O O O Si O O O O O Si O Si O O O O O Si O Si O Si O O O O O O O O O Si O Si Si Si Si O Si O O O O O Si Si O O O O O O Si O Hf O Hf O O O O O O O O O Hf O Hf Hf O O O O O O Hf Hf O Hf Hf O O O O O O Hf Hf O Hf Hf Hf O O Hf O Hf O O Hf O Hf O O Hf Hf O Hf O O O O O O Hf O O O O Hf O Hf O O Te Te O Te O O Te Te O O Ga O O O O O O Ga O O Te O O", "tags": "01100001000110100010110101011010010101101011100000010111000111101101010122212111112121121221121211112112222111212221222222221211222111221122111111111111111111111111111", "positions_angstrom": [[4.136, 7.156, 6.544], [7.964, 9.478, 13.362], [7.426, 2.147, 10.939], [8.192, 3.64, 8.862], [0.783, 10.255, 6.196], [3.46, 0.611, 9.228], [5.888, 6.121, 8.762], [4.23, 6.375, 11.81], [10.328, 5.417, 8.14], [1.398, 2.364, 6.689], [1.23, 7.497, 6.115], [9.443, 5.14, 12.412], [8.459, 8.983, 11.878], [1.045, 3.868, 6.265], [4.029, 2.516, 10.823], [9.166, 0.664, 9.061], [3.33, 0.616, 7.62], [4.938, 7.411, 9.159], [8.973, 4.5, 13.815], [4.761, 0.127, 7.081], [6.899, 8.476, 14.049], [8.482, 4.597, 11.241], [5.347, 4.935, 7.74], [2.907, 0.208, 11.879], [4.253, 4.158, 8.649], [6.01, 6.203, 15.204], [7.31, 9.97, 7.297], [2.301, 4.231, 10.378], [9.665, 8.049, 11.337], [4.71, 5.647, 6.424], [8.478, 3.228, 10.385], [0.608, 2.029, 8.07], [0.932, 1.259, 5.56], [1.002, 0.485, 10.175], [3.703, 7.352, 8.102], [4.743, 4.972, 11.165], [5.804, 9.42, 7.365], [4.444, 8.364, 15.218], [8.749, 5.657, 17.696], [8.168, 1.87, 6.915], [10.497, 1.475, 9.445], [9.794, 10.191, 6.792], [9.2, 9.66, 14.418], [5.394, 0.616, 11.467], [2.692, 6.102, 12.262], [0.265, 6.257, 5.671], [1.03, 7.616, 7.744], [5.348, 8.243, 6.297], [2.071, 10.156, 7.214], [5.714, 8.797, 8.869], [7.937, 3.423, 7.288], [10.0, 2.638, 10.458], [8.584, 0.428, 7.539], [3.942, 0.916, 10.775], [3.883, 3.968, 10.212], [1.624, 5.368, 11.284], [6.418, 3.913, 7.112], [10.377, 4.962, 6.578], [2.784, 7.264, 5.687], [4.339, 7.472, 10.633], [1.172, 6.457, 10.194], [9.509, 6.751, 12.31], [0.492, 4.692, 12.206], [0.256, 6.779, 8.909], [5.59, 7.592, 14.398], [0.568, 8.853, 11.709], [2.973, 2.084, 6.991], [9.602, 7.66, 9.732], [0.846, 8.879, 5.344], [0.188, 3.43, 17.189], [8.918, 4.305, 6.334], [6.583, 1.535, 12.205], [3.566, 0.268, 24.592], [10.186, 7.265, 23.128], [6.052, 2.016, 22.828], [8.601, 5.566, 20.607], [6.05, 5.515, 22.835], [2.473, 10.267, 16.361], [4.609, 8.911, 19.105], [10.091, 9.104, 19.073], [7.368, 5.853, 18.687], [7.136, 8.96, 18.998], [0.801, 9.014, 22.836], [9.756, 6.903, 17.61], [0.799, 5.516, 22.841], [0.95, 7.397, 18.723], [1.357, 10.046, 14.068], [2.273, 2.016, 24.22], [5.893, 0.123, 19.198], [8.815, 3.764, 24.596], [8.776, 2.021, 22.632], [5.019, 2.062, 19.11], [9.937, 0.279, 20.975], [3.528, 2.023, 22.636], [7.368, 3.806, 20.62], [10.186, 3.766, 23.125], [3.44, 2.004, 20.489], [2.165, 7.311, 20.528], [0.757, 0.252, 19.312], [8.643, 2.102, 20.464], [6.051, 9.015, 22.833], [2.1, 9.235, 18.82], [9.95, 3.821, 21.049], [3.527, 9.014, 22.639], [3.564, 3.765, 24.594], [8.773, 5.515, 22.64], [2.272, 5.514, 24.225], [3.223, 9.015, 20.587], [4.645, 5.455, 19.09], [8.626, 8.995, 20.474], [2.272, 9.014, 24.223], [3.721, 8.751, 17.086], [8.815, 0.268, 24.586], [8.813, 7.265, 24.598], [7.521, 9.014, 24.221], [9.435, 4.75, 18.891], [10.189, 0.266, 23.119], [6.374, 3.764, 24.646], [3.523, 5.515, 22.638], [7.523, 2.016, 24.216], [3.563, 7.265, 24.593], [4.939, 0.266, 23.122], [6.376, 0.267, 24.646], [1.123, 3.764, 24.652], [3.125, 5.438, 20.487], [7.521, 5.514, 24.223], [5.782, 4.185, 17.096], [5.983, 3.795, 19.166], [1.126, 0.266, 24.646], [1.123, 7.268, 24.656], [6.373, 7.266, 24.648], [2.452, 1.501, 18.483], [4.722, 0.21, 20.908], [2.145, 0.348, 20.796], [4.935, 3.765, 23.121], [8.775, 9.012, 22.638], [4.637, 3.763, 20.955], [2.143, 3.522, 20.428], [0.801, 2.017, 22.833], [4.936, 7.263, 23.122], [4.842, 0.108, 17.345], [5.944, 7.291, 19.432], [9.902, 7.184, 20.863], [10.252, 2.059, 19.136], [1.004, 0.18, 12.138], [7.468, 3.805, 14.865], [2.289, 7.361, 17.195], [0.269, 9.679, 15.576], [2.869, 3.974, 16.892], [5.059, 6.964, 13.012], [1.368, 3.882, 15.788], [4.692, 5.644, 16.586], [1.519, 5.454, 19.112], [8.422, 2.322, 15.517], [0.57, 3.845, 19.354], [7.381, 0.427, 13.072], [7.392, 7.246, 20.86], [8.418, 4.903, 16.348], [4.643, 7.25, 21.018], [10.227, 0.552, 16.849], [7.464, 0.428, 20.5], [9.191, 2.177, 17.226], [1.782, 2.103, 15.33], [5.305, 7.275, 17.429], [3.335, 1.435, 16.761], [7.728, 2.265, 18.479], [6.398, 2.742, 13.269]]}, "structure_after_r2SCAN": {"cell_angstrom": [10.5, 10.5, 30.0], "elements": "Si Si O O Si O O Si O Si Si Si O O O O Si Si O O O O Si O O O O O Si O Si O O O O O Si O Si O Si O O O O O O O O O Si O Si Si Si Si O Si O O O O O Si Si O O O O O O Si O Hf O Hf O O O O O O O O O Hf O Hf Hf O O O O O O Hf Hf O Hf Hf O O O O O O Hf Hf O Hf Hf Hf O O Hf O Hf O O Hf O Hf O O Hf Hf O Hf O O O O O O Hf O O O O Hf O Hf O O Te Te O Te O O Te Te O O Ga O O O O O O Ga O O Te O O", "tags": "01100001000110100010110101011010010101101011100000010111000111101101010122212111112121121221121211112112222111212221222222221211222111221122111111111111111111111111111", "positions_angstrom": [[4.136, 7.156, 6.544], [8.031, 9.474, 13.257], [7.436, 2.145, 10.902], [8.192, 3.64, 8.862], [0.783, 10.255, 6.196], [3.46, 0.611, 9.228], [5.888, 6.121, 8.762], [4.329, 6.313, 11.81], [10.328, 5.417, 8.14], [1.398, 2.364, 6.689], [1.23, 7.497, 6.115], [9.474, 5.141, 12.372], [8.468, 8.988, 11.76], [1.045, 3.868, 6.265], [4.011, 2.49, 10.831], [9.166, 0.664, 9.061], [3.33, 0.616, 7.62], [4.938, 7.411, 9.159], [9.012, 4.413, 13.733], [4.761, 0.127, 7.081], [7.008, 8.466, 13.98], [8.514, 4.608, 11.198], [5.347, 4.935, 7.74], [2.906, 0.178, 11.848], [4.253, 4.158, 8.649], [6.407, 6.173, 15.214], [7.31, 9.97, 7.297], [2.323, 4.252, 10.376], [9.674, 8.031, 11.291], [4.71, 5.647, 6.424], [8.498, 3.224, 10.373], [0.608, 2.029, 8.07], [0.932, 1.259, 5.56], [1.009, 0.464, 10.153], [3.703, 7.352, 8.102], [4.791, 4.911, 11.142], [5.804, 9.42, 7.365], [4.568, 8.095, 15.131], [8.812, 5.329, 17.567], [8.168, 1.87, 6.915], [10.503, 1.463, 9.442], [9.794, 10.191, 6.792], [9.323, 9.651, 14.232], [5.408, 0.568, 11.393], [2.778, 6.101, 12.261], [0.265, 6.257, 5.671], [1.03, 7.616, 7.744], [5.348, 8.243, 6.297], [2.071, 10.156, 7.214], [5.714, 8.797, 8.869], [7.937, 3.423, 7.288], [10.017, 2.629, 10.457], [8.584, 0.428, 7.539], [3.938, 0.89, 10.765], [3.891, 3.938, 10.207], [1.68, 5.408, 11.28], [6.418, 3.913, 7.112], [10.377, 4.962, 6.578], [2.784, 7.264, 5.687], [4.394, 7.445, 10.656], [1.195, 6.483, 10.189], [9.495, 6.755, 12.299], [0.536, 4.742, 12.192], [0.256, 6.779, 8.909], [5.818, 7.448, 14.348], [0.582, 8.82, 11.639], [2.973, 2.084, 6.991], [9.582, 7.623, 9.7], [0.846, 8.879, 5.344], [0.392, 3.136, 17.085], [8.918, 4.305, 6.334], [6.584, 1.486, 12.13], [3.61, -0.121, 24.419], [10.23, 6.876, 22.956], [6.096, 1.627, 22.656], [8.633, 5.206, 20.457], [6.094, 5.126, 22.663], [2.515, 9.987, 16.194], [4.657, 8.498, 18.876], [10.144, 8.759, 18.897], [7.408, 5.486, 18.48], [7.176, 8.548, 18.792], [0.844, 8.625, 22.663], [9.773, 6.592, 17.431], [0.842, 5.127, 22.669], [0.976, 7.047, 18.526], [1.459, 9.904, 13.938], [2.317, 1.627, 24.048], [5.938, -0.289, 18.999], [8.858, 3.375, 24.424], [8.819, 1.632, 22.46], [5.123, 1.671, 18.902], [9.98, -0.097, 20.797], [3.572, 1.634, 22.464], [7.433, 3.434, 20.444], [10.229, 3.377, 22.953], [3.529, 1.632, 20.316], [2.226, 6.949, 20.34], [0.824, -0.098, 19.151], [8.721, 1.745, 20.271], [6.094, 8.626, 22.66], [2.161, 8.869, 18.636], [10.015, 3.445, 20.881], [3.57, 8.625, 22.467], [3.608, 3.376, 24.422], [8.816, 5.126, 22.467], [2.316, 5.125, 24.052], [3.286, 8.638, 20.414], [4.825, 5.046, 19.189], [8.666, 8.62, 20.277], [2.316, 8.625, 24.051], [3.669, 8.352, 16.931], [8.858, -0.121, 24.414], [8.857, 6.876, 24.426], [7.565, 8.625, 24.048], [9.522, 4.45, 18.76], [10.233, -0.123, 22.947], [6.417, 3.375, 24.473], [3.567, 5.126, 22.466], [7.567, 1.627, 24.044], [3.607, 6.876, 24.421], [4.982, -0.123, 22.949], [6.419, -0.122, 24.474], [1.167, 3.375, 24.48], [3.18, 5.07, 20.343], [7.565, 5.125, 24.051], [5.742, 3.887, 16.907], [6.057, 3.429, 18.984], [1.17, -0.122, 24.474], [1.167, 6.878, 24.483], [6.417, 6.877, 24.476], [2.557, 1.163, 18.322], [4.787, -0.193, 20.708], [2.204, -0.027, 20.628], [4.979, 3.376, 22.948], [8.819, 8.623, 22.465], [4.717, 3.271, 20.83], [2.228, 3.163, 20.245], [0.845, 1.628, 22.66], [4.98, 6.874, 22.95], [4.864, -0.282, 17.154], [5.948, 6.873, 19.244], [9.936, 6.82, 20.687], [10.352, 1.712, 18.984], [1.014, 0.131, 12.105], [7.582, 3.581, 14.748], [2.131, 7.09, 16.877], [0.355, 9.469, 15.41], [3.035, 3.974, 16.764], [5.29, 6.742, 12.987], [1.52, 3.722, 15.696], [4.782, 5.227, 16.029], [1.593, 5.118, 18.94], [8.575, 2.075, 15.271], [0.648, 3.508, 19.198], [7.421, 0.412, 12.995], [7.404, 6.859, 20.668], [8.58, 4.463, 16.268], [4.696, 6.958, 20.864], [10.34, 0.312, 16.688], [7.53, 0.07, 20.232], [9.318, 1.958, 17.014], [1.978, 1.976, 15.228], [4.904, 6.63, 17.308], [3.473, 1.077, 16.632], [7.875, 2.017, 18.259], [6.333, 2.664, 13.208]]}, "run_times": ["melt and quench of 2 cells with the learned potential PET-MAD, 64 runs (167 atoms): 2,304 to 5,700 s each on 4 vCPUs (AMD EPYC, Intel Xeon).", "r²SCAN relaxation, 128 runs (167 atoms): 124 to 1,288 s each on 16 vCPUs (AMD EPYC, Intel Xeon).", "HSE06 single point, 3 runs (167 atoms): 437 to 602 s each on 16 vCPUs (AMD EPYC)."]}